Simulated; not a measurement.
{"formula": "Y2Mn4Ga3C3", "space_group": "C2", "property": "relaxed structure and formation energy", "method": {"name": "r²SCAN", "program": "dft", "known_error": "On magnetic metals in our tests, it missed measured formation enthalpies by 0.08 eV per atom and volumes by 2% on average. Its competing phases and elements may have used any of our builds. Put on one zero, their energies agreed within 0.13 meV per atom in nine of ten, but about one magnetic run in fifty ended in another state."}, "notes": ["A learned potential took the relaxation's first steps, and DFT finished it. No distortion of lower symmetry was looked for, except any that an order of spins or orbitals brings, so the crystal may be unstable against one.", "The hull is built from a list of measured and predicted phases of these elements, in the same method. Most of those were relaxed by a learned potential and then loosely by DFT, which in a few left the potential's cell as it was.", "In our tests the cohesive energies of 22 transition metals missed by 0.4 eV per atom on average, and a compound carries its elements' errors in proportion.", "The states at the Fermi level are averaged over about 0.1 eV.", "A label such as Y1 counts that element's sites, in the structure's order.", "Our list of phases has no other structure of this formula, so none was compared.", "r²SCAN can give a metal moments that are too large, or that the real one lacks, and can choose the wrong order."], "caution": "Some of these results are doubtful; see the notes after them.", "values": {"formation_energy_eV_per_atom": -0.369, "energy_above_hull_meV_per_atom": 15, "cohesive_energy_eV_per_atom": 4.75, "band_gap_eV": 0.0, "states_at_fermi_level_per_eV_per_atom": 0.33, "unenhanced_sommerfeld_coefficient_mJ_per_K2_per_mol_of_atoms": 0.78, "density_g_per_cm3": 6.53, "volume_Å3_per_atom": 13.63, "magnetic_order": "ferrimagnetic", "kind_of_order_is_decided_in_this_method": false, "net_moment_μB_per_formula_unit": 1.97, "dimensions_of_bonding": 3, "is_polar": true, "nearest_neighbours_Å": {"Mn–C": 1.94, "Y–C": 2.38, "Ga–Ga": 2.68}, "neighbours": {"Y1 and Y2": "3 C at 2.38 to 2.46 Å, 8 Mn at 3.05 to 3.23 Å, 6 Ga at 3.12 to 3.26 Å and 2 Y at 3.44 to 3.57 Å", "Mn1 and Mn3": "3 C at 1.94 to 1.97 Å, 5 Mn (2 at 2.66 to 2.69 and 3 at 3.05 to 3.11 Å), 3 Ga at 2.78 to 2.82 Å and 4 Y at 3.08 to 3.19 Å", "Mn2 and Mn4": "3 C at 2.01 to 2.08 Å, 5 Mn at 2.66 to 3.19 Å, 3 Ga at 2.74 to 2.82 Å and 4 Y at 3.05 to 3.23 Å", "Ga1, Ga2, Ga3 and Ga4": "4 Ga at 2.68 to 2.69 Å, 4 Mn at 2.74 to 2.82 Å and 4 Y at 3.12 to 3.26 Å", "C1, C2 and C3": "4 Mn at 1.94 to 2.08 Å and 2 Y at 2.38 to 2.46 Å [CMn₄Y₂ octahedron, angles 83 to 106°]"}, "lowest_mixture_of_other_formulas": [{"formula": "Mn2C", "space_group": "Pnnm", "share_of_atoms": 0.438, "formation_energy_eV_per_atom": -0.077, "structure_is_by_analogy": true}, {"formula": "YGa2", "space_group": "P6/mmm", "share_of_atoms": 0.375, "formation_energy_eV_per_atom": -0.773, "structure_is_from": "the Materials Project"}, {"formula": "YMnC2", "space_group": "Amm2", "share_of_atoms": 0.167, "formation_energy_eV_per_atom": -0.359, "structure_is_by_analogy": true}, {"formula": "C", "share_of_atoms": 0.021}], "energy_above_that_mixture_meV_per_atom": 15}, "structure": {"cell": {"a": 9.285, "b": 5.351, "c": 13.516, "beta": 103.12}, "sites": [["Y", "4c", 0.0407, 0, 0.1308], ["Y", "4c", 0.0409, 0.1604, 0.6318], ["Mn", "4c", 0.107, 0.4927, 0.8227], ["Mn", "4c", 0.1105, 0.6796, 0.3244], ["Mn", "4c", 0.2285, 0.4988, 0.1775], ["Mn", "4c", 0.2322, 0.6518, 0.6755], ["Ga", "2a", 0, 0.5079, 0], ["Ga", "2b", 0, 0.6525, 0.5], ["Ga", "4c", 0.2453, 0.2432, 0.9993], ["Ga", "4c", 0.2458, 0.9177, 0.5006], ["C", "4c", 0.0863, 0.3558, 0.2468], ["C", "4c", 0.095, 0.812, 0.7528], ["C", "4c", 0.2438, 0.3222, 0.7554]], "relaxed_in": "r²SCAN", "before_relaxation": {"source": "a calculated one from the Open Quantum Materials Database", "space_group": "C2/c", "cell": {"a": 9.185, "b": 5.293, "c": 13.427, "beta": 103.19}, "sites": [["Y", "8f", 0.039, 0.0802, 0.8787], ["Mn", "8f", 0.1052, 0.4002, 0.0686], ["Mn", "8f", 0.2364, 0.4241, 0.4315], ["Ga", "4e", 0, 0.4229, 0.25], ["Ga", "8f", 0.2474, 0.1629, 0.2499], ["C", "4c", 0.25, 0.25, 0], ["C", "8f", 0.0919, 0.2755, 0.4995]]}}, "notes_on_the_results": {"notes": ["The crystal's relaxation began in space group C2/c with 24 atoms in the primitive cell, and didn't keep that symmetry.", "Through its 3 C, each Y shares edges with 1 Y and 2 Mn, and corners with 1 Y (Y–C–Y 175°) and 8 Mn. Through its 3 C, each Mn shares edges with 1 Y and 2 Mn, and corners with 4 Y and 5 Mn (Mn–C–Mn 90 to 173°). That count leaves out Ga.", "The formation energy is relative to hcp Y (ferromagnetic in r²SCAN, unlike the real metal; the moments lower that metal by about 40 meV per Y atom), antiferromagnetic δ-Mn (lower in r²SCAN than its usual form), α-Ga and graphite.", "The magnetic order is undecided, since the lowest states are too close to rank with confidence.", "Against the structure on which the magnetic orders were first compared, the lowest one's relaxation shifts atoms by up to 0.11 Å."]}, "run_times": {"relaxation_and_ground_state": ["The learned potential PET-OMat, first guess at the structure, which DFT may not use (24 atoms): 11 s on 4 vCPUs (AMD EPYC).", "r²SCAN single point, 33 runs: from 10 s (24 atoms, 120 k-points, light settings) to 86 s (24 atoms, 288 k-points, spin-polarised) on 16 vCPUs, summing to 20 min.", "r²SCAN relaxation, 7 runs: from 24 s (24 atoms, 120 k-points, 6 steps) to 3.9 min (24 atoms, 120 k-points, spin-polarised, 14 steps) on 16 vCPUs (AMD EPYC), summing to 9.6 min.", "r²SCAN single point with band energies (24 atoms, 288 k-points, bands at 215 k-points, spin-polarised): 3.0 min on 16 vCPUs (AMD EPYC).", "Together these used 8.6 vCPU-hours."]}}